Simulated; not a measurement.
{"step": "Al(CH3CH(CH2)CH3)2* + ScCp2Cl* → Al(CH3CH(CH2)CH3)2Cl* + ScCp2*", "abbreviations": {"CH3CH(CH2)CH3": "isobutyl, C4H9", "Cp": "cyclopentadienyl, C5H5"}, "face": "Al₃Sc(111)", "about": "Part of a network of reactions for the thermal atomic layer deposition of Al3Sc on itself. The slab was cut from the crystal at rev-vdW-DF2's lattice (a = 4.094 Å), and is 7.3 Å thick, with its lowest 50% of atoms held and Al and Sc outermost. In rev-vdW-DF2 it had the lowest surface energy of 9 endings of 5 low-index faces that aren't polar, each in its smallest cell, at chemical potentials midway between those of the film's equilibria with its two neighbouring solids. In rev-vdW-DF2's tests of this slab with Cl, CO and an adatom, a finer k-mesh than the energies' moved an energy of adsorption by up to 0.03 eV (2.3%), a wider cell (where the site was the same) by 0.04 eV (2.8%), and more held layers by 0.11 eV (7.6%), where the percentages are of those energies' mean size.", "method": "Plane-wave PAW DFT in our DFT code. rev-vdW-DF2 made the structures and vibrations, from starts that learned potentials proposed, and r²SCAN+rVV10, optB88-vdW and RPBE are single points on those structures. optB88-vdW is close kin to rev-vdW-DF2, so their agreement shows little, and RPBE has no dispersion, so it binds large fragments too weakly. A star marks what is adsorbed. Each fragment is alone in its cell on a clean face, where a film that grows is crowded and rough. Energies are electronic, with no zero-point energy unless they say so. The slab is Al84Sc28, with its lowest 56 atoms held, in a cell of 2.03 nm² by 27.5 Å, with a dipole correction. Its k-mesh is 2×2 shifted for structures and 2×2 shifted for energies, which are extrapolated from a Gaussian smearing of 0.2 eV. Each energy had a search for lower electronic states. rev-vdW-DF2's also tested for a magnet, and the other methods have spin only where it found one. Wavenumbers are with the slab held still, so by the reduced mass the stretch of a bond to one of its atoms is too low, by up to about half where that atom is much the lighter. Reactants and products are each at their lowest found, and apart, from runs that aren't among those timed here. For a metal complex that any cycle doses, a whole silane, H2, O2, O3 and N2O, that is only among the forms in which it lands from the gas. Atoms count as bonded within 1.22 times the sum of their covalent radii plus 0.1 Å, and hollows of different stacking aren't told apart.", "search": "The learned potential PET-MAD began 18 scans and 40 guesses with the bonds half made, and refined the lowest, which it also tried at 24 other places. Another learned potential climbed from 32 copies of the lowest tops. DFT tried 3 of the lowest paths, and a lower one may exist. Moves between sites and conformers are taken to be faster than the step. One calculator jumped between all these structures, which is the likely cause of any warning on its trajectory's energy.", "known_errors": ["Against 15 barriers of small molecules on Ru, Rh, Ir and NiAl, derived from measurements (three are those of functionals that match molecular beams, one of them RPBE), the mean absolute error was 0.41 eV (46% of the mean size) in rev-vdW-DF2, 0.50 (55%) in r²SCAN+rVV10, 0.35 (39%) in optB88-vdW and 0.16 (18%) in RPBE. On average rev-vdW-DF2 put the 7 from the gas 0.56 eV (77%) too low, the 5 splittings on the surface 0.29 eV (31%) too low and the 3 recombinations 0.28 eV (22%) too high. In rev-vdW-DF2, 29 differences between them of over 0.2 eV (0.87 on average) were 58% off, and 86% had the right sign. So rev-vdW-DF2 missed our pass mark (0.2 eV and 25%, with differences under 50% off and 85% right in sign). RPBE met it. Trends between faces are barely tested. No measured case had a halogen, a precursor or a large ligand, or was on Mo or a silicide.", "In all 26 whole reactions that were checked against tabulated enthalpies (of metal halides, carbonyls and RuO₄), all four methods put the way from the gaseous precursor to the film too far uphill, by a mean 1.6 to 1.9 eV a molecule (47% to 57% of the mean size). Their spread doesn't show this error, and how it's shared among the steps is unknown.", "A random 162 steps were searched again on PET-MAD alone, about three times as hard and from another seed. In rev-vdW-DF2 its top was over 0.1 eV lower (about 14% of a typical barrier) in 24, and that much higher in 11. Only 10 of the lower ones were converged saddles that lead to the products, and those were at most 0.5 eV lower.", "As a test of the program alone, VASP made r²SCAN+rVV10 single points on the same structures for 1099 steps of smaller fragments without spin. Its barriers differed from our DFT code's by a mean 0.004 eV (0.6% of their mean size), and by at most 0.03."], "outcome": "The top is a saddle that was converged on DFT's forces, with a negative curvature along its mode. DFT relaxations from its two sides gave the structures before and after it. Those could stop at 0.05 eV/Å, so either may be a shelf and no true minimum.", "top_above_the_reactants_eV": {"rev-vdW-DF2": 0.51, "r²SCAN+rVV10": 0.56, "optB88-vdW": 0.5, "RPBE": 1.01, "range": "0.51 eV, 79% of their mean size (0.06 eV without RPBE)"}, "reaction_energy_eV": {"rev-vdW-DF2": 0.07, "r²SCAN+rVV10": 0.09, "optB88-vdW": 0.16, "RPBE": 0.6, "range": "0.53 eV, 230% of their mean size (0.09 eV without RPBE)", "signs": "agree"}, "rates": {"about": "By transition-state theory, at kT/h over the highest in free energy of the top and the two sides, with no tunnelling, diffusion or count of equivalent paths. Where two fragments meet, a constant is per site, and is to be multiplied by both coverages. The adsorbate's atoms vibrate harmonically on a rigid slab, with imaginary modes and those under 50 cm⁻¹ raised to that, which understates the entropy of what is loosely bound.", "°C": [200, 300, 400], "forward": {"rev-vdW-DF2_zero_point_change_to_the_top_eV": -0.05, "rev-vdW-DF2_prefactor_over_the_top_at_300_°C_per_s": "3.1e+12", "log10_rate_constant_per_s": {"rev-vdW-DF2": [7.6, 8.5, 9.1], "r²SCAN+rVV10": [7.0, 8.0, 8.7], "optB88-vdW": [7.7, 8.6, 9.2], "RPBE": [2.2, 4.0, 5.3], "range": [5.5, 4.6, 3.9], "range_without_RPBE": [0.7, 0.6, 0.5]}}, "backward": {"rev-vdW-DF2_zero_point_change_to_the_top_eV": 0.0, "rev-vdW-DF2_prefactor_over_the_top_at_300_°C_per_s": "2.0e+13", "log10_rate_constant_per_s": {"rev-vdW-DF2": [8.7, 9.5, 10.1], "r²SCAN+rVV10": [8.4, 9.2, 9.9], "optB88-vdW": [9.7, 10.4, 10.8], "RPBE": [8.9, 9.7, 10.2], "range": [1.3, 1.2, 0.9], "range_without_RPBE": [1.3, 1.2, 0.9]}}}, "in_rev-vdW-DF2": {"apart": {"Al(CH3CH(CH2)CH3)2*": "Al to 2 Al and 1 Sc; C to 1 Sc; H to 1 Sc", "ScCp2Cl*": "Cl to 1 Sc", "Al(CH3CH(CH2)CH3)2Cl*": "Al to 2 Al and 1 Sc; Cl to 1 Sc", "ScCp2*": "Sc to 3 Al and 1 Sc; C to 1 Sc (×5)"}, "along_the_path": {"before": {"eV_against_the_top_on_the_structures_mesh": -0.03, "parting_Sc28–Cl49_Å": 2.7, "forming_Al1–Cl49_Å": 3.7, "bonded": "Al to 3 Al; Sc to 2 Al; Cl to 1 Sc"}, "top": {"eV_against_the_top_on_the_structures_mesh": 0.0, "parting_Sc28–Cl49_Å": 2.82, "forming_Al1–Cl49_Å": 3.0, "bonded": "Al to 3 Al; Sc to 2 Al; Cl to 1 Sc"}, "after": {"eV_against_the_top_on_the_structures_mesh": -0.22, "parting_Sc28–Cl49_Å": 4.27, "forming_Al1–Cl49_Å": 2.33, "bonded": "Al to 2 Al and 1 Sc; Sc to 1 Al; H to 1 Sc (×2); Cl to 1 Sc"}}, "at_the_top": {"bonds_to_the_slab_Å": {"Al1–Al(s)": [2.74, 2.8, 3.14], "Sc28–Al(s)": [3.32, 3.33], "Cl49–Sc(s)": [2.59]}, "own_bonds_Å": {"Al1–C2": 2.01, "C2–C5": 1.53, "C5–C7": 1.53, "C5–C11": 1.53, "Al1–C15": 2.01, "C15–C18": 1.54, "C18–C20": 1.53, "C18–C24": 1.53, "Sc28–C29": 2.57, "Sc28–C31": 2.6, "C29–C31": 1.42, "Sc28–C33": 2.54, "C31–C33": 1.41, "Sc28–C35": 2.47, "C33–C35": 1.42, "Sc28–C37": 2.51, "C29–C37": 1.41, "C35–C37": 1.42, "Sc28–C39": 2.5, "Sc28–C41": 2.53, "C39–C41": 1.42, "Sc28–C43": 2.55, "C41–C43": 1.42, "Sc28–C45": 2.52, "C43–C45": 1.42, "Sc28–C47": 2.51, "C39–C47": 1.41, "C45–C47": 1.42, "Sc28–Cl49": 2.82}, "bader_charge_e": -0.28, "bader_charges_e": {"Al1": 1.58, "C2": -0.64, "C5": 0.09, "C7": 0.02, "C11": 0.02, "C15": -0.65, "C18": 0.09, "C20": -0.03, "C24": 0.03, "Sc28": 1.63, "C29": -0.15, "C31": -0.16, "C33": -0.13, "C35": -0.15, "C37": -0.12, "C39": -0.14, "C41": -0.17, "C43": -0.18, "C45": -0.14, "C47": -0.12, "Cl49": -0.77}, "work_function_eV": {"clean": 4.43, "with_it": 3.95}, "d_band_centre_of_the_bonded_atoms_when_clean_eV": 1.96, "largest_move_of_a_slab_atom_Å": 0.29, "wavenumbers_cm-1": "56i 19 36 43 47 48 53 58 60 68 70 81 89 95 101 106 110 121 122 131 154 180 194 200 206 218 219 236 239 242 265 273 277 305 318 325 335 373 378 409 419 577 585 591 593 596 599 637 682 683 750 763 778 782 797 802 806 819 821 823 831 851 877 878 882 892 912 916 928 936 938 964 972 987 989 1015 1017 1033 1037 1040 1042 1056 1060 1121 1129 1133 1138 1140 1140 1182 1184 1226 1229 1239 1252 1293 1303 1315 1342 1353 1356 1356 1360 1363 1365 1379 1382 1414 1416 1422 1422 1428 1430 1431 1438 1441 1442 1446 1460 2694 2826 2873 2876 2881 2896 2919 2921 2922 2928 2950 2978 2978 2983 2985 2985 2993 2994 3003 3033 3090 3122 3129 3132 3139 3151 3155 3166", "structure_Å": "Al1 0.00 0.00 2.19; C2 -1.73 -0.02 3.22; H3 -2.25 -0.94 2.89; H4 -1.44 -0.18 4.28; C5 -2.72 1.15 3.14; H6 -2.93 1.34 2.05; C7 -4.05 0.83 3.82; H8 -4.77 1.65 3.70; H9 -4.50 -0.09 3.39; H10 -3.89 0.66 4.90; C11 -2.12 2.45 3.68; H12 -1.21 2.74 3.12; H13 -2.84 3.28 3.60; H14 -1.85 2.33 4.74; C15 1.64 0.35 3.30; H16 1.57 -0.44 4.08; H17 2.56 0.13 2.73; C18 1.77 1.72 3.98; H19 0.84 1.93 4.55; C20 1.97 2.86 2.97; H21 2.89 2.69 2.38; H22 1.09 2.95 2.29; H23 2.07 3.84 3.47; C24 2.94 1.73 4.98; H25 2.81 0.94 5.74; H26 3.03 2.70 5.49; H27 3.89 1.53 4.45; Sc28 -1.12 -5.40 2.89; C29 -3.59 -5.85 3.39; H30 -4.12 -6.69 2.94; C31 -3.56 -4.52 2.88; H32 -4.15 -4.09 2.06; C33 -2.81 -3.72 3.77; H34 -2.61 -2.66 3.66; C35 -2.37 -4.55 4.83; H36 -1.79 -4.22 5.69; C37 -2.88 -5.85 4.61; H38 -2.76 -6.71 5.26; C39 0.98 -5.72 4.22; H40 1.46 -4.82 4.61; C41 1.24 -6.32 2.96; H42 2.01 -6.00 2.26; C43 0.40 -7.45 2.84; H44 0.50 -8.26 2.10; C45 -0.40 -7.54 4.01; H46 -1.13 -8.32 4.22; C47 -0.02 -6.48 4.87; H48 -0.42 -6.29 5.86; Cl49 0.26 -2.96 2.61; Al(s) 1.45 0.16 -0.12; Al(s) -1.35 -0.75 -0.14; Al(s) -0.76 2.06 -0.05; Al(s) 0.30 -5.52 -0.13; Al(s) -2.40 -6.48 0.03; Sc(s) 0.82 -2.69 0.10"}}, "notes": ["ScCp2Cl* is taken as it lands from the gas, with no full bond from its Sc to the slab. A form with one may be much lower, and may be the one in which it lands on another face.", "Whatever has over nine atoms other than H is in a wider cell than the rest. Each energy is taken against its own cell's clean slab."], "run_times": ["a search for a fragment's poses with the learned potential PET-MAD (139 atoms): 1,312 s on 16 vCPUs (AMD EPYC).", "a search for a step's saddles with the learned potential PET-MAD (161 atoms): 4,231 s on 16 vCPUs (Intel Xeon).", "rev-vdW-DF2 search for a saddle and its ends in our DFT code, with the learned potential PET-MAD choosing the steps (161 atoms): 1,460 s on 16 vCPUs (AMD EPYC).", "rev-vdW-DF2 relaxation of a slab in our DFT code (112 atoms): 53 s on 16 vCPUs (AMD EPYC).", "rev-vdW-DF2 single point on a slab in our DFT code, with a search for lower electronic states, 3 runs (112 to 161 atoms): 47 to 648 s each on 16 vCPUs (AMD EPYC, Intel Xeon).", "r²SCAN+rVV10 single point on a slab in our DFT code, with a search for lower electronic states, 2 runs (112 to 161 atoms): 110 to 153 s each on 16 vCPUs (AMD EPYC).", "optB88-vdW single point on a slab in our DFT code, with a search for lower electronic states, 2 runs (112 to 161 atoms): 37 to 95 s each on 16 vCPUs (AMD EPYC, Intel Xeon).", "RPBE single point on a slab in our DFT code, with a search for lower electronic states, 2 runs (112 to 161 atoms): 37 to 55 s each on 16 vCPUs (AMD EPYC).", "searches for saddles and their ends with a learned potential, and not DFT (161 atoms): 29 s on one shared H100.", "rev-vdW-DF2 force constants of an adsorbate by finite differences in our DFT code, 9 runs (161 atoms): 765 to 2,755 s each on 16 vCPUs (AMD EPYC, Intel Xeon)."]}